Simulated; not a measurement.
{"formula": "Y4Zr3O12", "space_group": "P1", "property": "phonon spectrum", "method": {"name": "harmonic phonons by finite displacements in r²SCAN", "program": "The DFT code for the forces and phonopy 4.13 for the interpolation, with our own scripts for the force constants and sums", "known_error": "In our tests of r²SCAN on insulators without moments, the highest optical frequency at Γ, without any longitudinal shift, was typically 1.3% from the measured one (91 crystals) and the entropy at 298 K 1.2% (62), with nine in ten within about 6 and 4%, but one soft polar mode was 30% too low."}, "notes": ["The force constants are from frozen waves at 8 distinct wavevectors, on a superlattice that is at least 12 Å across.", "The LO–TO splitting is from Born charges and ε∞ found by perturbation theory with r²SCAN.", "The optical frequencies at Γ are without the shift of the longitudinal modes.", "The sums over the modes are given whether or not the crystal survives to each temperature, and leave out anharmonicity and thermal expansion.", "An instability between the calculated wavevectors could be missed, as could a weak one to a uniform strain.", "The Debye temperature is that of a Debye spectrum with the same mean frequency, and can lie far from the usual one, which rests on the sound waves.", "The dispersion's lines are in the reciprocal axes of the conventional cell, and run from Γ up to the wave that doubles the primitive cell. A point with * is interpolated, which is least sure for the lowest branches, and can make a real mode imaginary. At ζ = 0 the longitudinal modes have their shift for that direction.", "Wavevectors q are in the reciprocal axes of the conventional cell.", "The remaining notes are on the crystal's structure and ground state.", "The gap in r²SCAN is typically 20 to 30% too narrow, by our tests."], "caution": "The crystal's structure or ground state is in some doubt; see the notes after the results.", "structure": {"cell": {"a": 6.373, "b": 6.394, "c": 6.392, "alpha": 98.85, "beta": 99.26, "gamma": 99.69}, "sites": [["Y", "1a", 0, 0, 0], ["Y", "1a", 0.0912, 0.2527, 0.5551], ["Y", "1a", 0.3928, 0.7812, 0.7246], ["Y", "1a", 0.5581, 0.0796, 0.2558], ["Zr", "1a", 0.3122, 0.5295, 0.1651], ["Zr", "1a", 0.7021, 0.3934, 0.8627], ["Zr", "1a", 0.8401, 0.7004, 0.4696], ["O", "1a", 0.0188, 0.3544, 0.954], ["O", "1a", 0.106, 0.9509, 0.679], ["O", "1a", 0.1141, 0.5733, 0.4223], ["O", "1a", 0.2724, 0.2283, 0.2738], ["O", "1a", 0.2769, 0.8077, 0.0493], ["O", "1a", 0.3815, 0.4461, 0.8044], ["O", "1a", 0.5209, 0.783, 0.4239], ["O", "1a", 0.6262, 0.0795, 0.9188], ["O", "1a", 0.6447, 0.4837, 0.1815], ["O", "1a", 0.7534, 0.3165, 0.5493], ["O", "1a", 0.7715, 0.7043, 0.7838], ["O", "1a", 0.8764, 0.9546, 0.2981]], "relaxed_in": "r²SCAN", "starting_structure": "a calculated one from the Materials Project"}, "values": {"has_imaginary_modes": false, "highest_frequency_cm-1": 721, "optical_frequencies_at_gamma_cm-1": [107, 124, 130, 136, 149, 153, 162, 169, 183, 192, 195, 198, 209, 211, 218, 236, 248, 255, 273, 279, 296, 301, 303, 316, 326, 335, 336, 345, 349, 358, 362, 371, 381, 387, 396, 409, 415, 418, 419, 452, 474, 481, 496, 510, 523, 530, 547, 557, 568, 587, 595, 647, 665, 712], "highest_longitudinal_frequency_at_gamma_cm-1": 717, "frequencies_at_zone_boundary_cm-1": {"q = (1/2, 1/2, 0)": [63, 106, 112, 116, 124, 132, 133, 139, 145, 152, 154, 170, 192, 198, 203, 210, 223, 230, 239, 255, 258, 262, 281, 281, 297, 300, 300, 312, 326, 330, 341, 354, 362, 375, 381, 389, 407, 409, 411, 427, 434, 440, 467, 477, 484, 511, 529, 540, 543, 555, 578, 590, 602, 632, 648, 683, 719], "q = (1/2, 1/2, 1/2)": [70, 86, 110, 121, 135, 136, 139, 145, 149, 155, 160, 164, 170, 174, 207, 220, 229, 234, 242, 254, 261, 267, 274, 283, 286, 296, 306, 310, 316, 321, 327, 332, 370, 372, 381, 389, 400, 412, 418, 428, 439, 446, 458, 472, 512, 517, 523, 528, 545, 546, 563, 596, 623, 631, 662, 677, 714], "q = (0, 1/2, 1/2)": [76, 88, 115, 118, 122, 131, 137, 144, 148, 156, 158, 167, 191, 200, 202, 210, 220, 228, 236, 253, 259, 267, 279, 288, 295, 300, 303, 321, 323, 332, 337, 341, 362, 368, 379, 386, 397, 406, 420, 423, 443, 444, 464, 468, 488, 519, 525, 542, 545, 554, 574, 579, 599, 636, 662, 678, 716], "q = (0, 1/2, 0)": [86, 90, 95, 106, 113, 125, 129, 145, 150, 158, 162, 171, 174, 181, 212, 214, 218, 243, 245, 255, 258, 270, 277, 291, 300, 307, 310, 313, 321, 332, 336, 342, 353, 367, 379, 389, 408, 412, 422, 427, 446, 451, 460, 480, 490, 496, 522, 533, 545, 550, 567, 583, 609, 647, 653, 675, 714], "q = (1/2, 0, 0)": [86, 98, 102, 105, 117, 123, 136, 138, 147, 156, 161, 167, 172, 182, 200, 212, 221, 241, 245, 253, 262, 267, 278, 290, 296, 309, 312, 322, 323, 334, 349, 351, 358, 369, 374, 380, 395, 404, 420, 423, 446, 463, 467, 477, 492, 500, 521, 536, 548, 549, 567, 590, 614, 626, 645, 678, 720], "q = (1/2, 0, 1/2)": [86, 93, 111, 116, 126, 127, 133, 141, 149, 157, 166, 171, 188, 195, 201, 212, 224, 229, 241, 246, 257, 258, 273, 288, 291, 298, 308, 319, 326, 328, 337, 345, 363, 368, 376, 384, 396, 405, 420, 431, 435, 463, 465, 476, 487, 514, 521, 539, 542, 555, 577, 591, 606, 625, 650, 682, 717], "q = (0, 0, 1/2)": [90, 93, 100, 101, 116, 123, 132, 141, 143, 166, 167, 171, 177, 194, 201, 205, 221, 237, 246, 250, 256, 268, 286, 296, 299, 304, 309, 320, 321, 332, 337, 348, 358, 360, 374, 382, 398, 406, 419, 423, 441, 450, 474, 480, 497, 512, 519, 530, 545, 560, 563, 584, 598, 636, 659, 671, 719]}, "dispersion_cm-1": {"(ζ, 0, 0)": {"ζ = 0": [0, 0, 0, 109, 124, 130, 138, 150, 153, 162, 169, 183, 193, 195, 199, 209, 214, 220, 240, 249, 256, 278, 288, 298, 301, 306, 322, 328, 335, 344, 346, 350, 360, 369, 380, 381, 396, 409, 414, 417, 419, 452, 473, 480, 495, 507, 521, 528, 547, 556, 565, 584, 593, 643, 649, 683, 716], "ζ = 1/4*": [52, 55, 94, 114, 117, 128, 135, 144, 146, 154, 166, 167, 179, 194, 204, 210, 215, 236, 241, 255, 261, 274, 278, 294, 300, 307, 317, 321, 329, 341, 346, 351, 361, 369, 373, 386, 394, 405, 414, 419, 442, 452, 468, 479, 496, 504, 519, 533, 546, 554, 569, 582, 603, 637, 647, 681, 718], "ζ = 1/2": [86, 98, 102, 105, 117, 123, 136, 138, 147, 156, 161, 167, 172, 182, 200, 212, 221, 241, 245, 253, 262, 267, 278, 290, 296, 309, 312, 322, 323, 334, 349, 351, 358, 369, 374, 380, 395, 404, 420, 423, 446, 463, 467, 477, 492, 500, 521, 536, 548, 549, 567, 590, 614, 626, 645, 678, 720]}, "(0, ζ, 0)": {"ζ = 0": [0, 0, 0, 108, 127, 133, 137, 150, 153, 163, 171, 185, 193, 196, 200, 209, 211, 222, 240, 248, 255, 278, 288, 296, 302, 303, 317, 327, 335, 337, 346, 349, 360, 371, 380, 386, 395, 408, 414, 418, 419, 449, 471, 481, 496, 510, 523, 529, 547, 553, 557, 585, 595, 643, 662, 678, 712], "ζ = 1/4*": [48, 54, 81, 115, 122, 129, 132, 143, 149, 155, 166, 176, 186, 194, 202, 205, 214, 234, 244, 254, 261, 275, 283, 291, 300, 306, 312, 320, 325, 336, 338, 346, 360, 367, 377, 392, 400, 413, 416, 422, 434, 451, 462, 480, 496, 503, 522, 531, 547, 550, 564, 582, 603, 645, 659, 677, 713], "ζ = 1/2": [86, 90, 95, 106, 113, 125, 129, 145, 150, 158, 162, 171, 174, 181, 212, 214, 218, 243, 245, 255, 258, 270, 277, 291, 300, 307, 310, 313, 321, 332, 336, 342, 353, 367, 379, 389, 408, 412, 422, 427, 446, 451, 460, 480, 490, 496, 522, 533, 545, 550, 567, 583, 609, 647, 653, 675, 714]}, "(0, 0, ζ)": {"ζ = 0": [0, 0, 0, 109, 124, 130, 145, 149, 155, 162, 171, 185, 192, 195, 198, 209, 216, 218, 238, 248, 256, 279, 289, 296, 303, 311, 316, 328, 335, 337, 349, 353, 359, 368, 373, 387, 391, 407, 415, 417, 418, 450, 473, 481, 496, 509, 523, 529, 547, 557, 565, 577, 591, 636, 665, 681, 712], "ζ = 1/4*": [52, 53, 87, 109, 119, 132, 136, 144, 148, 162, 165, 170, 189, 196, 200, 209, 212, 235, 241, 253, 255, 277, 285, 296, 303, 306, 315, 318, 328, 333, 341, 352, 358, 365, 376, 384, 394, 404, 413, 428, 433, 444, 472, 484, 498, 512, 520, 526, 547, 559, 564, 579, 594, 636, 663, 675, 716], "ζ = 1/2": [90, 93, 100, 101, 116, 123, 132, 141, 143, 166, 167, 171, 177, 194, 201, 205, 221, 237, 246, 250, 256, 268, 286, 296, 299, 304, 309, 320, 321, 332, 337, 348, 358, 360, 374, 382, 398, 406, 419, 423, 441, 450, 474, 480, 497, 512, 519, 530, 545, 560, 563, 584, 598, 636, 659, 671, 719]}}, "density_of_states": {"bin_width_cm-1": 40, "percent_of_modes": [0, 2, 6, 10, 8, 7, 8, 9, 8, 7, 7, 6, 4, 7, 4, 3, 3, 2, 0]}, "mean_frequency_cm-1": 342, "mean_frequency_by_element_cm-1": {"Y": 196, "Zr": 218, "O": 422}, "debye_temperature_of_the_mean_frequency_K": 656, "widest_gap_cm-1": 18, "branch_groups": [{"branches": 56, "range_cm-1": [0, 693], "kinetic_energy_percent": {"O": 63, "Y": 21, "Zr": 16}}, {"branches": 1, "range_cm-1": [711, 721], "kinetic_energy_percent": {"O": 97}}], "zero_point_energy_meV_per_atom": 63.6, "vibrational_free_energy_meV_per_atom": {"50 K": 64, "100 K": 62, "200 K": 54, "298 K": 38, "600 K": -48, "1000 K": -217}, "vibrational_entropy_J_per_K_mol_atoms": {"50 K": 0.9, "100 K": 4.1, "200 K": 12.1, "298 K": 19.1, "600 K": 34.3, "1000 K": 46.5}, "isochoric_heat_capacity_J_per_K_mol_atoms": {"50 K": 2.4, "100 K": 7.6, "200 K": 15.5, "298 K": 19.5, "600 K": 23.3, "1000 K": 24.3}, "isochoric_specific_heat_at_298_K_J_per_g_K": 0.452, "mean_on_site_force_constant_N_per_m": {"Y": 248, "Zr": 328, "O": 188}, "rms_displacement_along_one_axis_at_298_K_Å": {"Y": 0.064, "Zr": 0.062, "O": 0.078}, "rms_displacement_along_one_axis_at_0_K_Å": {"Y": 0.034, "Zr": 0.033, "O": 0.055}, "rms_displacement_by_axis_at_298_K_Å": {"Y": {"a": 0.063, "b": 0.066, "c": 0.064}, "Zr": {"a": 0.06, "b": 0.063, "c": 0.064}, "O": {"a": 0.075, "b": 0.08, "c": 0.078}}}, "ground_state": {"method": "r²SCAN", "program": "dft", "energy_above_hull_meV_per_atom": 7, "magnetic_order": "none"}, "notes_on_the_results": {"notes": ["The zone's boundary is listed only where a wave doubles the cell. The softest mode there has 43% of its kinetic energy on Y, 29% on Zr and 28% on O. O moves furthest.", "The remaining notes are on the crystal's structure and ground state.", "The crystal lies 7 meV per atom above another structure of this formula, one from the Materials Project in space group P-1."]}, "run_times": {"this_property": ["r²SCAN single point, 115 runs (19 atoms, 4×4×4 k-mesh): 18 to 46 s each on 4 vCPUs, summing to 45 min.", "r²SCAN single point, 399 runs (38 atoms, 32 k-points): 10 to 55 s each on 16 vCPUs, summing to 2.0 h.", "r²SCAN DFPT permittivity and Born charges with their ground state (19 atoms, 48 k-points, further k-points of its own for the field's response): 31 s on 16 vCPUs (Intel Xeon).", "phonopy, phonon spectrum and thermal properties from given force constants (19 atoms): 11 s on 4 vCPUs (AMD EPYC).", "phonopy, phonon density of states from given force constants (19 atoms): 6 s on 4 vCPUs (AMD EPYC).", "phonopy, phonon dispersion from given force constants (19 atoms): 3 s on 4 vCPUs (AMD EPYC).", "Together these used 34 vCPU-hours."]}}